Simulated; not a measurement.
{"property": "capture of carriers at a defect's level", "host": "α-quartz SiO₂", "formula": "SiO2", "space_group": "P3_221", "defect": "Ga on a site of Si next to an interstitial Li", "symbol": "Ga_Si–Li_i", "level": "(+1/0)", "series": ["Capture at the levels of Ga_Si–Li_i in α-quartz SiO₂", "Capture at the (+1/0) level of Ga_Si in α-quartz SiO₂, alone and with a neighbouring defect", "Capture at the (+1/0) level of Li_i in α-quartz SiO₂, alone and with a neighbouring defect"], "method": "Every value is calculated by DFT, and not measured, in our plane-wave PAW DFT code. Each is under its method's name: the screened hybrid HSE06; DD-r²SCAN, which is r²SCAN with a share of 1/ε∞ = 0.417 of unscreened exact exchange; the middle-range hybrid HISS; or plain r²SCAN, whose gap is too narrow. The cell has 144 sites, on r²SCAN's lattice, with one mean-value k-point and smooth cutoffs centred on 510 eV (HSE06 and HISS) and 540 eV (DD-r²SCAN and r²SCAN). Each charge's start came from a search of many sites, shapes and spins in r²SCAN and HSE06, on an earlier build. HSE06 relaxed those starts. To find two states that a downhill path joins, one charge's structure is then given the other charge and relaxed. Each method relaxed both states at those spins, and followed each along the line through the minima, with closed shells kept unpolarised. Lower electronic states were searched for at both minima's structures, and not at the other points. The points take a looser SCF tolerance than the default, which moved a test's energy by under 0.2 meV. Where the carrier leaves its orbital on the defect, the difference of the two curves is extended as a straight line. Levels have Kumagai and Oba's correction (Phys. Rev. B 89, 195205), and count from that method's own band edges. The ions beyond the cell are added, as a second vibration that a point charge displaces, to the relaxation energies, Huang–Rhys factors, light, barriers and cross-sections. Cross-sections follow Alkauskas, Yan and Van de Walle (Phys. Rev. B 90, 075202), on each method's anharmonic curves. All take HSE06's electron–phonon coupling with the bands within 26 meV of the edge, uncorrected for the cell's charge, and a point charge's Sommerfeld factor at HSE06's harmonic mean mass. That analysis is by our own code. There is no spin–orbit coupling, dispersion term, vibrational entropy or narrowing of the gap by vibrations.", "lab_check": {"result": "This kind missed most of the marks that were set before it was compared with measurements. Only its levels passed. The figures are HSE06's, mostly for Si, Ge and GaN, and no gate oxide or silicon nitride was checked.", "levels": "Passed in HSE06 and DD-r²SCAN, and missed in the other two. 55 of 57 were found, and missed by 0.13 eV on average (10% of the gap), and by up to 0.67. DD-r²SCAN's missed by 0.13, HISS's by 0.18 and r²SCAN's by 0.28. Differences within a host missed by 0.14 eV, which is 90% of their mean size, though those over 0.2 eV had the right sign in 93% of pairs. The only three in oxides (Ga₂O₃ and ZnO) were all about 0.4 eV too shallow (34 to 71% of their depth). HSE06's gaps of GaN and AlN are 8% too narrow, and the other hybrids' 5 to 16% too wide. Oxides' gaps may be further off.", "relaxation_energies": "Missed. 20 were too large by 0.17 eV on average (53% of the measured mean), as an offset and not a factor, and the other hybrids' were larger still. In GaN about 0.07 eV of that comes from how the measured ones are defined. Changes within a host were good to 28%, and those over 0.1 eV had the right sign in 96% of pairs. Ten phonon energies were 37% too low, largely as they leave out the ions beyond the cell.", "light": "Missed. All 16 energies were too low, by 0.45 eV on average (17%; DD-r²SCAN's missed by 12% and HISS's by 11%) and by up to 1.3 in ZnO, though changes over 0.2 eV within a host all had the right sign. Ten widths in GaN were within 11% on average, but their order was unreliable.", "cross_sections": "Missed badly. 30 of 44 got a value. The 16 that release under three times their relaxation energy were off by a median factor of 10, and by up to 10⁵. The other 14 were off by a median factor of about 6,000, and by up to 10¹⁰ or more, nearly all too low, as were all 7 at attractive centres.", "barriers": "Missed. The cross-sections' own had a value for only 11, which missed by 0.02 eV on average, or as much as their size. Of the 16 classical barriers on the curves, 8 were under 0.1 eV, and the rest were 0.12 to 2.3 eV. So a high barrier or a small cross-section here doesn't show that the real capture is slow."}, "known_error": "A random sample, of 69 levels of 25 defects, was repeated in HSE06 in a cell about twice as large, at one k-point. In gaps over 2 eV the levels moved by 0.3% of the gap on average, the relaxation energies by 1.5% of their mean and the barriers by 5% of theirs. In narrower gaps those were 1.3%, 7% and 27%, the last mostly in a few cases. Cross-sections typically moved under twofold, but at worst by over 10⁵ (in Ge). By the later, fuller set of those repeats, about one in nine distances between the minima, and one in seven Huang–Rhys factors, moved by 10% or more. Searching 26 crossings in all coordinates changed their barriers by about 20% of their mean, and lowered 5 by over 0.1 eV. In a small cell, VASP's HSE06 repeated 172 sums of the two relaxation energies to 0.3% of their mean in the wider gaps, and to 0.5% in the narrower. In one more it ended in another electronic state, and was 55% higher. A barrier that rests on an extended curve is rough. Searching 61 defects again, with three times the random moves, found a lower state at 7 of their 183 stable charges (4%).", "definitions": "Q is the mass-weighted distance along the straight line from the higher charge's minimum (x = 0) to the lower's (x = 1). A charge's relaxation energy is its energy at the other's structure above its own minimum. Its phonon energy is from the cell's curvature along Q about that minimum, and its Huang–Rhys factor counts the phonons in its relaxation. A barrier on the curves is the least classical energy at which the two states meet, with the carrier at its band's edge. Tunnelling or a crossing off the line can make a real activation energy far lower, and a repulsive centre's field adds to it. Marcus's is (released − λ)²/4λ, for the mean relaxation energy λ, where the two are within twofold. A capture is inverted if it releases more than the final charge's relaxation energy. Light's energies are vertical ones, between the level and that band's edge. They're given where they lie in the gap and both charges keep the carrier on the defect, and don't show that it glows. A width is at half height, for a Gaussian. It takes one vibration along the line for all those in the cell, and so is narrower than they would give wherever soft and stiff ones both take part. A cross-section is for direct capture by many phonons alone, into one final structure, and is the coefficient over √(3kT/m), with the density-of-states mass. It leaves out capture through excited or hydrogen-like states, other vibrations, Auger capture and light, so a real one can be far larger. The carrier is taken to be in its band, though many oxides trap holes by themselves. A host's atom between the sites, with an empty site beside it, has sometimes just swung aside by about 1 Å, with its bonds whole. A small v is a vacancy.", "notes_with_values_in_HSE06_unless_they_name_another_method": ["Some of these results are doubtful; see the notes after them."], "band_gap_eV": {"HSE06": 7.82, "DD-r²SCAN": 10.58, "HISS": 8.97, "r²SCAN": 6.61}, "level_above_valence_band_eV": {"HSE06": 0.38, "DD-r²SCAN": 2.1, "HISS": 0.97, "r²SCAN": -0.11}, "distance_between_the_minima_u½Å": {"HSE06": 2.2, "DD-r²SCAN": 2.31, "HISS": 2.3, "r²SCAN": 0.92}, "longest_move_of_an_atom_Å": {"HSE06": 0.17, "DD-r²SCAN": 0.18, "HISS": 0.17, "r²SCAN": 0.08}, "part_of_each_relaxation_energy_from_ions_beyond_the_cell_eV": 0.33, "states": [{"charge": 1, "net_spin_μB": 1, "structure_in_HSE06": "One Li lies between the sites, with 4 O at 1.93 to 2.00 Å, 1 Si at 2.59 Å and 1 Ga at 2.62 Å. One Ga lies on a 4-fold site of Si, with 4 O at 1.74 to 1.93 Å and 1 Li at 2.62 Å. Those two atoms are 2.62 Å apart.", "relaxation_is_a_rough_one_from_an_extended_curve_in": "HSE06, HISS and r²SCAN", "relaxation_energy_eV": {"HSE06": 1.13, "DD-r²SCAN": 1.53, "HISS": 1.44, "r²SCAN": 0.43}, "phonon_energy_meV": {"HSE06": 36, "DD-r²SCAN": 41, "HISS": 41, "r²SCAN": 29}, "Huang_Rhys_factor": {"HSE06": 24.0, "DD-r²SCAN": 32.0, "HISS": 30.0, "r²SCAN": 6.2}}, {"charge": 0, "net_spin_μB": 0, "structure_in_HSE06": "One Li lies between the sites, with 4 O at 1.89 to 2.00 Å and 1 Si at 2.61 Å. One Ga lies on a 4-fold site of Si, with 4 O at 1.77 to 1.85 Å. Those two atoms are 2.64 Å apart.", "relaxation_energy_eV": {"HSE06": 1.46, "DD-r²SCAN": 1.75, "HISS": 1.71, "r²SCAN": 0.49}, "phonon_energy_meV": {"HSE06": 47, "DD-r²SCAN": 51, "HISS": 51, "r²SCAN": 39}, "Huang_Rhys_factor": {"HSE06": 27.0, "DD-r²SCAN": 30.0, "HISS": 30.0, "r²SCAN": 6.7}}], "electron_capture": {"reaction": "Ga_Si–Li_i(+1) + e⁻ → Ga_Si–Li_i(0)", "centre": "attractive", "energy_released_eV": {"HSE06": 7.44, "DD-r²SCAN": 8.48, "HISS": 8.01, "r²SCAN": 6.72}, "barrier_rests_on_an_extended_curve_in": "r²SCAN", "barrier_on_the_curves_eV": {"HSE06": "over 2.5", "DD-r²SCAN": "over 2.5", "HISS": "over 2.5", "r²SCAN": "over 2.5"}, "Marcus's_barrier_eV": {"HSE06": "over 2.5", "DD-r²SCAN": "over 2.5", "HISS": "over 2.5", "r²SCAN": "over 2.5"}, "emitted_light_eV": {"HSE06": 5.98, "DD-r²SCAN": 6.74, "HISS": 6.3, "r²SCAN": 6.23}, "its_width_at_0_K_eV": {"HSE06": 0.72, "DD-r²SCAN": 0.76, "HISS": 0.76, "r²SCAN": 0.52}, "absorbed_light_that_frees_the_carrier_eV": {"DD-r²SCAN": 10.02}, "doubts_on_the_cross_section": "In HSE06 the capture releases over three times its relaxation energy, where one vibration gives far too little, and other routes usually take over. An attractive centre often captures much faster through its hydrogen-like states.", "direct_multiphonon_cross_section_at_300_K_cm²": {"HSE06": "under 1e-24", "DD-r²SCAN": "under 1e-24", "HISS": "under 1e-24", "r²SCAN": "under 1e-24"}, "in_HSE06": {"coupling_eV_per_u½Å": 0.023, "coupling_taken_at": "Ga_Si–Li_i(+1)", "Sommerfeld_factor_at_300_K": 25.0}}, "hole_capture": {"reaction": "Ga_Si–Li_i(0) + h⁺ → Ga_Si–Li_i(+1)", "centre": "neutral", "energy_released_eV": {"HSE06": 0.38, "DD-r²SCAN": 2.1, "HISS": 0.97, "r²SCAN": -0.11}, "barrier_rests_on_an_extended_curve_in": "HSE06, DD-r²SCAN and HISS", "barrier_on_the_curves_eV": {"DD-r²SCAN": 0.07, "HISS": 0.05}, "Marcus's_barrier_eV": {"HSE06": 0.16, "DD-r²SCAN": 0.03, "HISS": 0.06, "r²SCAN": 0.18}, "emitted_light_eV": {"DD-r²SCAN": 0.56}, "absorbed_light_that_frees_the_carrier_eV": {"HSE06": 1.84, "DD-r²SCAN": 3.85, "HISS": 2.68, "r²SCAN": 0.38}, "direct_multiphonon_cross_section_at_300_K_cm²": {"HSE06": 9.7e-17, "DD-r²SCAN": 2.1e-15, "HISS": 2.1e-15, "r²SCAN": 2e-18}, "its_range_among_the_hybrids_in_decades": 1.3, "in_HSE06": {"coupling_eV_per_u½Å": 0.02, "coupling_taken_at": "Ga_Si–Li_i(+1)", "Sommerfeld_factor_at_300_K": 1.0, "coefficient_at_300_K_cm³_per_s": 5.5e-10, "cross_section_cm²": {"150 K": 4.8e-17, "450 K": 1.7e-16}, "its_activation_energy_near_300_K_eV": 0.04}}, "agreement_between_methods": {"the_level_lies": {"in the gap's lower half": "HSE06, DD-r²SCAN and HISS", "outside the gap": "r²SCAN"}, "the_lower_barrier_on_the_curves_is": {"the hole's": "HSE06, DD-r²SCAN, HISS and r²SCAN"}, "the_electron's_capture_is": {"inverted": "HSE06, DD-r²SCAN, HISS and r²SCAN"}, "the_hole's_capture_is": {"not inverted": "HSE06, HISS and r²SCAN", "inverted": "DD-r²SCAN"}, "range_of_λ_among_the_hybrids_as_percent_of_its_mean": 23}, "atoms_in_HSE06": {"orbital_that_takes_the_carrier": "By Löwdin's projections at x = 0.5 and one k-point, which can make like atoms differ, it has 63% on O4 (mostly p), 11% on O8 (mostly p) and 8% on O9 (mostly p), and 6% on the half of the atoms that is furthest from the defect.", "bonds_and_near_distances_that_change_most_Å_from_+1_to_0": ["O4–Ga1 1.927 → 1.770", "Si1–O4 1.696 → 1.583", "O2–Li1 1.935 → 1.890", "O2–Ga1 1.809 → 1.853", "O3–Ga1 1.812 → 1.853", "O3–Li1 1.929 → 1.890"], "columns": "atom | place at x = 0, in Å from the defect's middle | move to x = 1, in Å | moments at x = 0 and 1, in μB | Bader charges likewise", "nearest_atoms": ["Li1 | -0.58 -1.17 0.05 | -0.01 0.05 -0.05 | 0.00 0.00 | 0.90 0.90", "Ga1 | 0.58 1.17 -0.05 | 0.14 -0.01 0.06 | 0.01 0.00 | 2.05 2.06", "O1 | 0.14 2.73 -0.70 | -0.08 -0.07 0.05 | 0.00 0.00 | -1.50 -1.53", "O2 | 0.67 -0.28 -1.12 | -0.06 0.01 -0.05 | 0.02 0.00 | -1.54 -1.57", "O3 | -0.45 0.37 1.20 | 0.00 -0.02 -0.02 | 0.00 0.00 | -1.55 -1.57", "O4 | 2.32 1.44 0.74 | 0.04 -0.07 -0.09 | 0.78 0.00 | -0.90 -1.53", "O5 | -0.46 -3.04 0.65 | 0.00 0.03 0.00 | 0.00 0.00 | -1.69 -1.69", "O6 | -2.29 -1.94 -0.64 | 0.00 0.00 -0.01 | 0.00 0.00 | -1.69 -1.69", "Si1 | 3.25 0.67 1.94 | -0.05 0.06 -0.10 | 0.02 0.00 | 3.33 3.34", "O7 | -0.09 3.65 -3.14 | 0.02 -0.02 0.04 | 0.00 0.00 | -1.67 -1.68", "O8 | 3.25 1.79 3.06 | 0.01 -0.04 0.03 | 0.07 0.00 | -1.62 -1.68", "O9 | 4.59 0.40 1.14 | 0.10 0.04 0.13 | 0.06 0.00 | -1.63 -1.67"]}, "curves_in_HSE06": {"columns": "x | Q in u½Å | the cell's energy in eV above its own minimum, of Ga_Si–Li_i(+1) | of Ga_Si–Li_i(0). Brackets mark a point that the curve leaves out, as one charge's electrons are changing their state there or before it, and a dash one that wasn't obtained.", "points": ["-1.85 | -4.07 | 2.596 | 7.429", "-1.35 | -2.97 | 1.394 | 5.305", "-0.88 | -1.93 | 0.597 | 3.575", "-0.43 | -0.95 | 0.147 | 2.201", "0.00 | 0.00 | 0.000 | 1.131", "0.25 | 0.55 | 0.047 | 0.658", "0.50 | 1.10 | 0.180 | 0.302", "0.75 | 1.65 | (0.347) | 0.078", "1.00 | 2.20 | (0.483) | 0.000", "1.34 | 2.94 | (0.707) | 0.154", "1.66 | 3.65 | – | 0.615", "1.98 | 4.35 | – | 1.415", "2.31 | 5.07 | – | 2.615"]}, "host_crystal": {"primitive_cell_Å": ["4.9192 0.0000 0.0000", "-2.4596 4.2602 0.0000", "0.0000 0.0000 5.4160"], "supercell_matrix": [[-2, 1, 0], [-2, -3, 0], [2, 1, 2]], "nearest_image_Å": 13, "means_over_directions_in_r²SCAN": {"optical_permittivity": 2.4, "static_permittivity": 4.5, "mean_longitudinal_optical_phonon_meV": 124}, "masses_of_one_band_and_valley_in_HSE06": {"electron": {"density_of_states": 0.49, "harmonic_mean": 0.49}, "hole": {"density_of_states": 4.2, "harmonic_mean": 3.0}}}, "notes_on_the_results": {"notes_with_values_in_HSE06_unless_they_name_another_method": ["In r²SCAN the level lies outside the gap, so one of the two charges would give up its carrier to a band.", "A level that involves a strongly relaxed state can depend on the cell. "]}, "run_times": ["HSE06 relaxation and search for lower electronic states in our DFT code, 3 runs (145 atoms): 19 to 24 s each on one H100.", "HSE06 in our DFT code: both charges' relaxations, the points of both curves, and the searches for lower electronic states (145 atoms): 175 s on one H100.", "HSE06 relaxation of the perfect supercell, and band edges in the primitive cell, in our DFT code (144 atoms): 15 s on one H200.", "HSE06 electron–phonon couplings with the band edges in our DFT code (145 atoms): 118 s on one H100.", "DD-r²SCAN in our DFT code: both charges' relaxations, the points of both curves, and the searches for lower electronic states (145 atoms): 231 s on one H100.", "DD-r²SCAN relaxation of the perfect supercell, and band edges in the primitive cell, in our DFT code (144 atoms): 14 s on one H200.", "HISS in our DFT code: both charges' relaxations, the points of both curves, and the searches for lower electronic states (145 atoms): 227 s on one H100.", "HISS relaxation of the perfect supercell, and band edges in the primitive cell, in our DFT code (144 atoms): 24 s on one H200.", "r²SCAN in our DFT code: both charges' relaxations, the points of both curves, and the searches for lower electronic states (145 atoms): 541 s on 32 vCPUs (AMD EPYC 9755).", "r²SCAN relaxation of the perfect supercell, and band edges in the primitive cell, in our DFT code (144 atoms): 10 s on 32 vCPUs (AMD EPYC)."]}